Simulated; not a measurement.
{"material": "amorphous Si₀.₉La₀.₁O₁.₁₉N₀.₅₁ on 4H-SiC", "family": "amorphous insulators on GaN and silicon carbide", "design": {"channel": "4H-SiC", "host": "Si", "guest": "La", "share": 0.1, "nitrogen": 0.3}, "what": "one cell of amorphous Si₀.₉La₀.₁O₁.₁₉N₀.₅₁", "formula": "La4N22O51Si39", "method": "Quenched from the melt with the learned potential PET-MAD, which also gave the vibrations, and relaxed with its cell in r²SCAN (our DFT code). The gap with vibrations is from one snapshot, so its difference from the gap at rest is noisy. A gap is at Γ. It passes over one filled level for every 20 anions, and up to as many empty ones that are spread over fewer than ten atoms. The optical permittivity is from r²SCAN in VASP.", "check_against_measurements": {"summary": "Barriers for holes were compared with 18 photoemission values from three groups, mostly of simple oxides on GaN. A change of insulator within one group's values was 0.63 eV off, against 1.03 eV for predicting no change, but among the metal oxides alone it was hardly better than predicting no change. Barriers for electrons failed the same check (1.6 eV off, no better than no change), and oxynitrides, the interface's own dipole and the other properties are unchecked.", "properties": {"barrier for holes": {"bar": "missed, with an error in a change of 0.63 eV, where 0.5 was allowed and predicting no change gives 1.03", "least_change_taken_as_resolved": "0.65 eV"}}, "failed": {"barrier for electrons": "an error in a change of 1.63 eV, against a bar of 0.50 and 1.60 for predicting no change"}}, "known_limit": "Against 12 measured cases on GaN and SiC, ten of this method's conduction edges were within about 0.8 eV, as often high as low. MgO's was about 3 eV too low, and that of an oxide of Al and Ti 1.5 eV too high. So a change in the barrier for electrons between insulators was no better than predicting none.", "caveats": ["By our own rule, a cell is partly crystallised if its cations' strongest Bragg peak is over half a perfect crystal's. Glassy ones have 0.15 to 0.4 of it, and some lie between.", "The hybrid's gaps of these glasses can miss those of real films by about 2 eV either way. Silica's is 9.9 eV against a measured 8.9 (Afanas'ev and Stesmans, 2000), and MgO's barriers on GaN are 2.3 eV for holes and 0.1 for electrons, against a measured 1.2 and 2.8 (Supardan and colleagues, 2019)."], "quench_ps": 13.8, "partly_crystallised": false, "density_g_cm3": 2.929, "optical_permittivity_zz": 2.855, "gap_ev": {"r2scan": 3.798, "hse06": 5.059, "dielectric_dependent_pbe0": 6.707, "dielectric_dependent_pbe0_with_vibrations": 6.886}, "cations": {"La": {"anions_around": 7.25, "median_bond_angstrom": 2.667}, "Si": {"anions_around": 3.974, "median_bond_angstrom": 1.66}}, "largest_force_left_ev_angstrom": 0.026, "structure_from_learned_potential": {"lattice_angstrom": [[11.687, 0.0, 0.0], [0.0, 11.687, 0.0], [0.0, 0.0, 11.687]], "sites_fractional": [["N", 0.0341, 0.7036, 0.0581], ["O", 0.1046, 0.1084, 0.6582], ["O", 0.3743, 0.6374, 0.4366], ["N", 0.3279, 0.1878, 0.6351], ["Si", 0.3812, 0.6568, 0.9794], ["Si", 0.9982, 0.683, 0.1955], ["Si", 0.4924, 0.4583, 0.5782], ["Si", 0.9522, 0.6118, 0.9755], ["N", 0.6883, 0.3493, 0.3863], ["O", 0.2616, 0.4807, 0.7966], ["O", 0.9846, 0.0289, 0.0829], ["Si", 0.7058, 0.0481, 0.1912], ["O", 0.833, 0.02, 0.4842], ["O", 0.8635, 0.6609, 0.1906], ["Si", 0.0394, 0.8155, 0.616], ["Si", 0.0596, 0.1343, 0.1386], ["Si", 0.7686, 0.4434, 0.3128], ["O", 0.9914, 0.4774, 0.9959], ["O", 0.5557, 0.5355, 0.4816], ["Si", 0.7447, 0.6197, 0.1214], ["O", 0.0353, 0.7903, 0.2709], ["Si", 0.3283, 0.1001, 0.0217], ["O", 0.2033, 0.849, 0.9321], ["Si", 0.735, 0.5776, 0.8541], ["O", 0.0287, 0.854, 0.4841], ["N", 0.3627, 0.4126, 0.5123], ["Si", 0.2624, 0.2734, 0.1209], ["O", 0.8102, 0.0986, 0.9333], ["O", 0.6114, 0.8913, 0.9274], ["O", 0.1725, 0.355, 0.6406], ["N", 0.4129, 0.9949, 0.954], ["O", 0.394, 0.8296, 0.5751], ["O", 0.3289, 0.04, 0.1496], ["Si", 0.1552, 0.2314, 0.3356], ["O", 0.5794, 0.7479, 0.5091], ["O", 0.8372, 0.5861, 0.757], ["N", 0.0053, 0.8987, 0.722], ["O", 0.7515, 0.2201, 0.575], ["O", 0.8069, 0.1482, 0.197], ["Si", 0.3336, 0.8834, 0.8881], ["Si", 0.6461, 0.2864, 0.5018], ["Si", 0.6014, 0.3444, 0.779], ["O", 0.7777, 0.9331, 0.2019], ["Si", 0.1529, 0.1786, 0.899], ["N", 0.627, 0.2136, 0.8397], ["O", 0.8608, 0.3684, 0.2237], ["O", 0.3144, 0.9336, 0.7561], ["N", 0.6422, 0.7085, 0.09], ["Si", 0.9728, 0.6118, 0.7426], ["O", 0.5348, 0.6977, 0.2995], ["Si", 0.5652, 0.7912, 0.8428], ["Si", 0.6902, 0.1718, 0.9632], ["Si", 0.5458, 0.0624, 0.4124], ["O", 0.2428, 0.6417, 0.9708], ["N", 0.0305, 0.6677, 0.8595], ["O", 0.5642, 0.9759, 0.5258], ["O", 0.9912, 0.6803, 0.6238], ["O", 0.0983, 0.3644, 0.3282], ["Si", 0.5308, 0.8527, 0.5812], ["La", 0.1899, 0.7622, 0.3951], ["O", 0.4521, 0.5368, 0.6888], ["Si", 0.0615, 0.3634, 0.0098], ["O", 0.8888, 0.1011, 0.6986], ["Si", 0.2978, 0.5187, 0.4307], ["O", 0.3047, 0.8546, 0.2797], ["O", 0.5635, 0.8595, 0.7167], ["N", 0.5845, 0.3538, 0.6257], ["O", 0.0759, 0.5724, 0.2427], ["Si", 0.2154, 0.1138, 0.576], ["O", 0.2815, 0.4889, 0.293], ["N", 0.9708, 0.2411, 0.0591], ["N", 0.8519, 0.5216, 0.3999], ["Si", 0.1471, 0.411, 0.7639], ["Si", 0.9388, 0.1054, 0.9725], ["O", 0.2819, 0.1356, 0.8752], ["O", 0.6397, 0.0634, 0.3129], ["La", 0.4612, 0.115, 0.7549], ["O", 0.46, 0.3548, 0.8112], ["N", 0.1194, 0.3202, 0.8792], ["O", 0.6411, 0.6781, 0.8278], ["O", 0.4126, 0.6788, 0.1107], ["Si", 0.8237, 0.108, 0.5811], ["Si", 0.835, 0.2696, 0.1363], ["Si", 0.5306, 0.7398, 0.1652], ["La", 0.9289, 0.9554, 0.3193], ["Si", 0.515, 0.6556, 0.4266], ["Si", 0.0111, 0.036, 0.7337], ["N", 0.0691, 0.1314, 0.2783], ["N", 0.1959, 0.2149, 0.471], ["N", 0.5024, 0.8888, 0.1555], ["Si", 0.2808, 0.881, 0.6316], ["Si", 0.1334, 0.7254, 0.9521], ["O", 0.3764, 0.2345, 0.0513], ["N", 0.4227, 0.7672, 0.8866], ["Si", 0.1556, 0.4599, 0.2393], ["N", 0.1712, 0.3891, 0.1086], ["N", 0.6251, 0.0763, 0.0643], ["O", 0.7052, 0.5135, 0.2053], ["O", 0.436, 0.5431, 0.9228], ["N", 0.0382, 0.0944, 0.8684], ["La", 0.9899, 0.4691, 0.4929], ["Si", 0.2788, 0.3032, 0.5621], ["O", 0.184, 0.7842, 0.6242], ["O", 0.2447, 0.9823, 0.5431], ["O", 0.0328, 0.4843, 0.7274], ["Si", 0.3911, 0.9495, 0.2351], ["O", 0.739, 0.2829, 0.0365], ["O", 0.2713, 0.2489, 0.2558], ["Si", 0.5427, 0.9574, 0.0305], ["Si", 0.3998, 0.4806, 0.8058], ["O", 0.4294, 0.0236, 0.3494], ["O", 0.1736, 0.5612, 0.4714], ["O", 0.6714, 0.4541, 0.8303], ["O", 0.5495, 0.1839, 0.4783], ["N", 0.1789, 0.1609, 0.0515], ["N", 0.8072, 0.5953, 0.981]]}, "structure_after_r2scan": {"lattice_angstrom": [[11.745, -0.347, -0.112], [-0.347, 11.643, 0.388], [-0.112, 0.388, 11.529]], "sites_fractional": [["N", 0.0425, 0.7024, 0.056], ["O", 0.1296, 0.0762, 0.6779], ["O", 0.3805, 0.6393, 0.4317], ["N", 0.336, 0.1882, 0.6418], ["Si", 0.3846, 0.6531, 0.9807], ["Si", 0.0044, 0.6773, 0.1966], ["Si", 0.4928, 0.4567, 0.5762], ["Si", 0.9574, 0.6102, 0.9739], ["N", 0.7178, 0.3418, 0.4084], ["O", 0.2651, 0.4921, 0.7825], ["O", 0.963, 0.0305, 0.0901], ["Si", 0.6997, 0.0542, 0.2037], ["O", 0.8306, 0.0265, 0.4721], ["O", 0.8672, 0.6749, 0.1858], ["Si", 0.026, 0.8318, 0.6227], ["Si", 0.0434, 0.1355, 0.1466], ["Si", 0.7809, 0.4465, 0.3166], ["O", 0.9931, 0.4745, 0.991], ["O", 0.5627, 0.5356, 0.477], ["Si", 0.7486, 0.6253, 0.1193], ["O", 0.0441, 0.7781, 0.2788], ["Si", 0.3432, 0.0988, 0.0076], ["O", 0.2186, 0.8491, 0.9271], ["Si", 0.7385, 0.582, 0.8539], ["O", 0.0368, 0.8749, 0.4869], ["N", 0.3609, 0.4144, 0.514], ["Si", 0.2566, 0.2634, 0.1217], ["O", 0.7991, 0.1132, 0.9278], ["O", 0.624, 0.9037, 0.9259], ["O", 0.1713, 0.3464, 0.6458], ["N", 0.4319, 0.0076, 0.9416], ["O", 0.3814, 0.808, 0.59], ["O", 0.3176, 0.0181, 0.1263], ["Si", 0.1521, 0.2212, 0.3413], ["O", 0.5723, 0.7538, 0.5121], ["O", 0.8426, 0.5807, 0.7603], ["N", 0.9622, 0.9071, 0.7147], ["O", 0.7078, 0.1728, 0.5933], ["O", 0.8059, 0.1528, 0.2038], ["Si", 0.3502, 0.8899, 0.888], ["Si", 0.6398, 0.2775, 0.5092], ["Si", 0.5901, 0.3504, 0.7851], ["O", 0.7551, 0.9334, 0.2225], ["Si", 0.144, 0.1752, 0.9089], ["N", 0.6167, 0.2193, 0.8445], ["O", 0.8629, 0.3742, 0.2238], ["O", 0.3368, 0.942, 0.7519], ["N", 0.6451, 0.7096, 0.0814], ["Si", 0.9776, 0.6115, 0.7374], ["O", 0.5537, 0.7015, 0.2984], ["Si", 0.5775, 0.7956, 0.8512], ["Si", 0.6863, 0.1819, 0.9672], ["Si", 0.5271, 0.0676, 0.4047], ["O", 0.2464, 0.6379, 0.9704], ["N", 0.0378, 0.668, 0.8546], ["O", 0.5354, 0.9775, 0.5244], ["O", 0.9857, 0.6923, 0.6188], ["O", 0.1005, 0.3532, 0.327], ["Si", 0.5181, 0.8467, 0.5853], ["La", 0.1885, 0.7643, 0.4147], ["O", 0.4642, 0.5405, 0.6812], ["Si", 0.0654, 0.3637, 0.0082], ["O", 0.9162, 0.1349, 0.6635], ["Si", 0.2977, 0.5212, 0.4283], ["O", 0.3061, 0.8344, 0.278], ["O", 0.5663, 0.8628, 0.7165], ["N", 0.5769, 0.346, 0.6282], ["O", 0.0733, 0.559, 0.2345], ["Si", 0.2276, 0.1054, 0.5839], ["O", 0.281, 0.4908, 0.2923], ["N", 0.9625, 0.2457, 0.0604], ["N", 0.872, 0.5293, 0.3928], ["Si", 0.1494, 0.4142, 0.7597], ["Si", 0.9259, 0.1113, 0.9731], ["O", 0.2646, 0.1211, 0.8863], ["O", 0.6325, 0.0772, 0.3203], ["La", 0.4987, 0.1095, 0.7125], ["O", 0.4528, 0.3612, 0.8152], ["N", 0.1209, 0.3214, 0.8796], ["O", 0.6531, 0.6883, 0.8277], ["O", 0.4199, 0.6621, 0.1147], ["Si", 0.8195, 0.107, 0.5702], ["Si", 0.8357, 0.2773, 0.1369], ["Si", 0.537, 0.7358, 0.16], ["La", 0.9218, 0.9348, 0.3208], ["Si", 0.5202, 0.6584, 0.4254], ["Si", 0.0048, 0.0409, 0.732], ["N", 0.0583, 0.1219, 0.2882], ["N", 0.1923, 0.2095, 0.4808], ["N", 0.4994, 0.8817, 0.1463], ["Si", 0.2837, 0.8821, 0.6395], ["Si", 0.1423, 0.7235, 0.9494], ["O", 0.3703, 0.2317, 0.0523], ["N", 0.4339, 0.7733, 0.8939], ["Si", 0.1576, 0.4551, 0.2343], ["N", 0.1771, 0.3875, 0.107], ["N", 0.6254, 0.082, 0.0715], ["O", 0.7081, 0.5148, 0.2104], ["O", 0.4365, 0.5477, 0.9188], ["N", 0.0225, 0.0973, 0.8693], ["La", 0.9873, 0.4449, 0.4888], ["Si", 0.2762, 0.301, 0.5696], ["O", 0.1679, 0.8059, 0.6551], ["O", 0.2665, 0.9839, 0.5384], ["O", 0.0393, 0.4894, 0.7175], ["Si", 0.387, 0.9353, 0.2207], ["O", 0.7385, 0.293, 0.0358], ["O", 0.2679, 0.2359, 0.26], ["Si", 0.5512, 0.9619, 0.0258], ["Si", 0.4019, 0.4875, 0.8011], ["O", 0.4215, 0.0214, 0.3269], ["O", 0.1768, 0.5586, 0.4717], ["O", 0.6635, 0.4622, 0.8306], ["O", 0.5275, 0.1888, 0.4693], ["N", 0.159, 0.1658, 0.0606], ["N", 0.8114, 0.5967, 0.9832]]}, "run_times": ["r²SCAN and HSE06 on the channel's crystal in our DFT code (8 atoms): 8 s on 16 vCPUs (Intel Xeon).", "melt, quench and vibrations of the glass with PET-MAD, 6 runs (116 atoms): 2,713 to 3,152 s each on 4 vCPUs (AMD EPYC).", "r²SCAN relaxation of the glass in our DFT code, 6 runs (116 atoms): 167 to 418 s each on 16 vCPUs (AMD EPYC, Intel Xeon).", "levels of the glass in our DFT code, once with HSE06 and twice with dielectric-dependent PBE0, 6 runs (116 atoms): 195 to 285 s each on 16 vCPUs (AMD EPYC).", "melt and quench of the insulator on the channel with PET-MAD, 10 runs (289 atoms): 888 to 1,805 s each on 16 vCPUs (AMD EPYC, Intel Xeon).", "r²SCAN relaxation of the stack in our DFT code, 10 runs (385 atoms): 167 to 795 s each on 16 vCPUs (AMD EPYC, Intel Xeon)."]}